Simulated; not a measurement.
{"series": "Loss of thf from MH2(thf) as a neutral molecule, in the gas", "what_changes": "the central atom, M", "about": "These values are gathered from the members' own records, and the series may have further members that aren't given here. A pair of members is compared in the methods that have both. The methods disagree on it if two put it in opposite orders, each by more than any stated margin, and it's otherwise too close to tell if one is within that margin. Signs are counted likewise. A percentage is null where the mean size is within the margin. Agreement between methods doesn't show that they're right.", "quantities": [{"quantity": "the reaction's enthalpy at 298 K, in kJ/mol", "methods_and_checks": ["Single points, in Gaussian bases, on PBE0-D3(BJ) structures, with shared vibrational and spin–orbit terms. CCSD(T) is in a triple-zeta basis, with MP2's correction to quadruple zeta. A member may never have been made. The check that follows covers only the members that are marked as within it. On 25 measured binding enthalpies of neutral ligands (mostly CO on transition metals, and amines and ethers on group 13), ωB97M-V is off by a mean of 13 kJ/mol (12%), and misses the marks that were set beforehand."], "members": [{"member": "SiH2(thf)", "ωB97M-V": 94.8, "PBE0-D3(BJ)": 100.0, "r²SCAN-D4": 102.3, "ωB97M(2)": 95.6, "CCSD(T)": 91.2}, {"member": "GeH2(thf)", "ωB97M-V": 74.2, "PBE0-D3(BJ)": 75.7, "r²SCAN-D4": 82.6, "ωB97M(2)": 78.1, "CCSD(T)": 74.9}, {"member": "SnH2(thf)", "ωB97M-V": 70.6, "PBE0-D3(BJ)": 68.4, "r²SCAN-D4": 74.5, "ωB97M(2)": 72.9, "CCSD(T)": 70.5}], "agreement": {"margin": 4.0, "all methods": {"on_each_member's_sign": {"agree": 3, "disagree": 0}, "on_each_pair's_order": {"agree": 2, "disagree": 0, "too_close_to_tell": 1}}, "PBE0-D3(BJ) against ωB97M-V": {"on_each_member's_sign": {"agree": 3, "disagree": 0}, "on_each_pair's_order": {"agree": 2, "disagree": 0, "too_close_to_tell": 1}, "mean_difference": 1.5, "mean_absolute_difference_as_percent_of_the_mean_size": 3.7, "mean_absolute_difference_in_changes_between_members_as_percent_of_their_mean_size": 30.6}, "r²SCAN-D4 against ωB97M-V": {"on_each_member's_sign": {"agree": 3, "disagree": 0}, "on_each_pair's_order": {"agree": 2, "disagree": 0, "too_close_to_tell": 1}, "mean_difference": 6.6, "mean_absolute_difference_as_percent_of_the_mean_size": 8.3, "mean_absolute_difference_in_changes_between_members_as_percent_of_their_mean_size": 18.6}, "ωB97M(2) against ωB97M-V": {"on_each_member's_sign": {"agree": 3, "disagree": 0}, "on_each_pair's_order": {"agree": 2, "disagree": 0, "too_close_to_tell": 1}, "mean_difference": 2.33, "mean_absolute_difference_as_percent_of_the_mean_size": 2.9, "mean_absolute_difference_in_changes_between_members_as_percent_of_their_mean_size": 12.8}, "CCSD(T) against ωB97M-V": {"on_each_member's_sign": {"agree": 3, "disagree": 0}, "on_each_pair's_order": {"agree": 2, "disagree": 0, "too_close_to_tell": 1}, "mean_difference": -1.0, "mean_absolute_difference_as_percent_of_the_mean_size": 1.8, "mean_absolute_difference_in_changes_between_members_as_percent_of_their_mean_size": 17.8}}}, {"quantity": "the length of the bond that breaks, in Å", "methods_and_checks": ["Relaxed in PBE0-D3(BJ), in the DFT code. On 33 measured gas-phase bond lengths, PBE0-D3(BJ) is off by a mean of 0.009 Å (0.5%), and passes the marks that were set beforehand."], "members": [{"member": "SiH2(thf)", "PBE0-D3(BJ)": 1.956}, {"member": "GeH2(thf)", "PBE0-D3(BJ)": 2.141}, {"member": "SnH2(thf)", "PBE0-D3(BJ)": 2.344}]}]}